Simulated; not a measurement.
{"formula": "CsNaH2", "space_group": "P4/nmm", "property": "orbital make-up of the electronic states", "method": {"name": "r²SCAN, with Löwdin's projections of the states", "program": "our DFT code", "known_error": "In our tests on 61 crystals, our DFT code and VASP agreed within 0.05 eV on a centre and 1 point on a share nine times in ten, but another choice of orbitals often changes a share by 10 to 60% of itself, and typically moves a centre by 0.1 eV, or by 0.3 for an early metal's d and 0.7 for a metal's p."}, "notes": ["Our DFT code projects the states on free atoms' orbitals, made orthogonal by Löwdin's method, and our own script averages over energy, so counts and shares are approximate.", "A shell's centre is the mean energy of the middle 80% of its filled states, over all its element's atoms, and its marks are the means around their 10% and 90% points. Its count includes its share of the bonds, so a formally empty shell has one too.", "Energies are from the valence-band top, and states are counted down to −12 eV, or −17 for Cs 5p. A shell may have gaps between its marks, so its centre is a mean and needn't be a level. Weight in a distant band can pull a mark far out, and the centre too.", "The shares of the highest filled and the lowest empty state are means over any states that are degenerate with them. Those within 0.3 eV can differ, since a flatter band nearby can outweigh that state.", "The empty d shell of Cs isn't projected on, so the other atoms' shares take in part of that weight.", "These states are calculated without spin–orbit coupling, which would split Cs 5p.", "The remaining notes are on the crystal's structure and ground state.", "The gap in r²SCAN is typically 20 to 30% too narrow, by our tests."], "caution": "Some of these results are doubtful; see the notes after them.", "values": {"filled_shells": {"Cs 5p": {"electrons_per_atom": 6.0, "centre_eV": -8.39, "lower_mark_eV": -8.7, "upper_mark_eV": -8.2}, "H 1s": {"electrons_per_atom": 1.6, "centre_eV": -0.92, "lower_mark_eV": -2.0, "upper_mark_eV": -0.4}}, "shares_within_0.3_eV_of_the_valence_band_top_percent": {"H 1s": 96, "the rest": 4}, "shares_within_0.3_eV_of_the_conduction_band_bottom_percent": {"H 1s": 2, "the rest": 98}, "shares_of_the_highest_filled_state_percent": {"H 1s": 97, "the rest": 3}, "shares_of_the_lowest_empty_state_percent": {"the rest": 100}}, "structure": {"origin_choice": 2, "cell": {"a": 4.501, "c": 8.905}, "sites": [["Cs", "2c", 0.25, 0.25, 0.3181], ["Na", "2c", 0.25, 0.25, 0.9196], ["H", "2a", 0.75, 0.25, 0], ["H", "2c", 0.25, 0.25, 0.6669]], "relaxed_in": "r²SCAN", "starting_structure": "a calculated one, made by putting other elements into a structure from the Materials Project or the Crystallography Open Database and relaxing it with the learned potential PET-OMat"}, "ground_state": {"method": "r²SCAN", "program": "our DFT code", "energy_above_hull_meV_per_atom": 2, "magnetic_order": "none"}, "notes_on_the_results": {"notes": ["The highest energy at which Cs 5p holds most of the states is −8.06 eV, and the next band begins 5.15 eV above that.", "The rest of the states lies in shells that aren't named, such as most elements' outer s, or in no orbital, as between the atoms. At the conduction-band bottom it is so large that the named shells are a poor description. Most metals' empty p shells aren't projected on, so their neighbours' counts and shares take in part of that weight."]}, "run_times": {"this_property": ["Our DFT code, r²SCAN single point with density of states (8 atoms, 108 k-points, 1,008-point k-mesh for the density of states): 6 s on 16 vCPUs (Intel Xeon)."]}}